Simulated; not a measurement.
{"formula": "Sr2RuIrO6", "space_group": "R-3", "property": "infrared spectrum", "method": {"name": "PBEsol+U (U = 2.5 eV on Ir and 3.5 eV on Ru), from the harmonic vibrations at Γ and the Born charges", "program": "dft", "known_error": "In our tests of r²SCAN on 200 measured infrared and Raman lines of 41 crystals, half of the frequencies were within 1.6% and nine in ten within 7%, soft ones worst, but no intensity was compared with a measurement; none of those tests was on a magnet or was in PBEsol+U."}, "notes": ["By symmetry, the optical modes are 4Ag + 4Eg, seen in Raman spectra alone; and 5Au + 5Eu, seen in infrared spectra alone.", "Only a few kinds of bond are examined in naming a mode's motion, so it may also stretch others.", "The lines are at their harmonic, transverse frequencies. Stability away from Γ wasn't calculated. Intensities are areas, averaged over directions and for a mole of the formula as it's written. A relative one has the largest as 100, and is null where symmetry forbids the line. Brackets give the direction of the field that is absorbed. Only the main shares of the kinetic energy are given.", "The remaining notes are on the crystal's structure and ground state.", "The magnetic orders were compared without spin–orbit coupling, which is strong on Ru and Ir, and can change which is lowest.", "r²SCAN can choose the wrong magnetic order, or give one to a crystal that really has none."], "caution": "Some of these results are doubtful; see the notes after them.", "structure": {"cell": {"a": 5.638, "c": 13.304}, "sites": [["Sr", "6c", 0, 0, 0.2506], ["Ru", "3a", 0, 0, 0], ["Ir", "3b", 0, 0, 0.5], ["O", "18f", 0.0054, 0.4385, 0.7496]], "relaxed_in": "r²SCAN", "starting_structure": "a calculated one from the Alexandria database"}, "values": {"infrared_active_lines": 10, "strongest_line_cm-1": null}, "ground_state": {"method": "r²SCAN", "program": "dft", "energy_above_hull_meV_per_atom": 26, "magnetic_order": "ferromagnetic"}, "notes_on_the_results": {"notes": ["In r²SCAN the gap is under 0.3 eV, so the crystal was relaxed again in PBEsol+U, with a U of 2.5 eV on Ir and 3.5 eV on Ru. These results are for that crystal, and the structure that is given is the one from which it began. The new cell is 1.4% smaller, and its gap on the k-mesh is 0.24 eV. In PBEsol+U the gap is only 0.13 eV, under the 0.3 eV that we ask of an infrared spectrum. So the spectrum's numbers are only as calculated, and none but the number of lines counts as a value.", "The Born charges, as means over directions and each element's atoms, are 2.65 for Sr, 11.45 for Ru, 0.31 for Ir and −2.84 for O. A line's dipole needn't follow from the mean Born charges, since their principal values run from −5.51 to −1.39 for O.", "Spin–orbit coupling closes the gap in r²SCAN, so these values, which leave it out, may be far off.", "The remaining notes are on the crystal's structure and ground state.", "Without a U, the gap in r²SCAN of a compound with moments on an open d shell can be several times too narrow."]}, "run_times": {"this_property": ["PBEsol+U single point, 16 runs (10 atoms, spin-polarised): from 6 s (50 k-points, light settings) to 28 s (400 k-points) on 4 vCPUs (Intel Xeon), summing to 4.7 min.", "PBEsol+U search for the lowest filling of the orbitals, 2 runs (10 atoms, 3×3×3 k-mesh, spin-polarised, light settings): 5 to 8 s each on 4 vCPUs (Intel Xeon).", "PBEsol+U relaxation (10 atoms, 162 k-points, spin-polarised, 5 steps): 13 s on 16 vCPUs (Intel Xeon).", "PBEsol+U single point with band energies (10 atoms, 7×7×7 k-mesh, bands at 175 k-points, spin-polarised): 18 s on 16 vCPUs (Intel Xeon).", "PBEsol+U single point with band energies, 2 runs (10 atoms, 7×7×7 k-mesh, spin-polarised): 19 s (bands at 15 k-points) and 23 s (bands at 41 k-points) on 4 vCPUs (Intel Xeon).", "PBEsol+U DFPT Γ-point phonons, permittivity and Born charges with their ground state (10 atoms, 7×7×7 k-mesh, 12×12×12 non-uniform k-mesh for the field's response in a reduced basis, spin-polarised): 7.6 min on 16 vCPUs (Intel Xeon).", "Together these used 2.5 vCPU-hours."]}}